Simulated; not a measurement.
{"formula": "Sr4GeTe5", "space_group": "I4", "property": "Raman spectrum", "method": {"name": "harmonic modes at Γ, from force constants by displacements in r²SCAN+rVV10, and Born charges and Raman tensors by perturbation theory in r²SCAN, with Placzek's formula for a powder's areas at 532 nm and 300 K, off resonance", "program": "The DFT code, with our own scripts for the modes, their symmetries and their areas", "known_error": "In our tests on 40 insulators, half of 110 measured Raman lines were met within 1.4%, and nine in ten within 7%; the line of largest area was the one that is measured strongest in 8 of 10 crystals (whose spectra we took from memory), and no efficiency was set against a measured one."}, "notes": ["Strongest means of largest area. Widths aren't calculated, and a narrow line may stand taller.", "Only a few kinds of bond are examined in naming a mode's motion, so it may also stretch others.", "Stability away from Γ wasn't calculated.", "The values leave out spin–orbit coupling.", "The remaining notes are on the crystal's structure and ground state.", "The gap in r²SCAN+rVV10 is typically 20 to 30% too narrow, by our tests.", "With spin–orbit coupling a gap in r²SCAN+rVV10 is usually too narrow, so it needn't be nearer the real one than the gap without."], "caution": "Some of these results are doubtful; see the notes after them.", "values": {"lines_allowed_by_symmetry": 20, "strongest_line_cm-1": 157, "strongest_line_percent_of_area": 52, "strongest_line_efficiency_1e-9_per_cm_per_sr": 2300, "total_efficiency_1e-9_per_cm_per_sr": 4300, "lines": [{"frequency_cm-1": 39, "symmetry": "E", "area_percent_of_strongest": null, "kinetic_energy_and_motion": "Ge 60%, Te 33%; stretches Ge–Te antisymmetrically"}, {"frequency_cm-1": 54, "symmetry": "A", "area_percent_of_strongest": 4, "kinetic_energy_and_motion": "Te 67%, Ge 22%; bends GeTe₅ groups"}, {"frequency_cm-1": 57, "symmetry": "E", "area_percent_of_strongest": 9, "kinetic_energy_and_motion": "Te 60%, Sr 39%"}, {"frequency_cm-1": 57, "symmetry": "B", "area_percent_of_strongest": "<1", "kinetic_energy_and_motion": "Te 61%, Sr 39%; bends GeTe₅ groups"}, {"frequency_cm-1": 76, "symmetry": "B", "area_percent_of_strongest": 2, "kinetic_energy_and_motion": "Te 72%, Sr 28%"}, {"frequency_cm-1": 77, "symmetry": "A", "area_percent_of_strongest": 1, "kinetic_energy_and_motion": "Te 55%, Sr 44%"}, {"frequency_cm-1": 80, "symmetry": "E", "area_percent_of_strongest": 4, "kinetic_energy_and_motion": "Te 59%, Sr 22%, Ge 19%; bends GeTe₅ groups"}, {"frequency_cm-1": 84, "symmetry": "A", "area_percent_of_strongest": 4, "kinetic_energy_and_motion": "Te 89%"}, {"frequency_cm-1": 85, "symmetry": "B", "area_percent_of_strongest": 5, "kinetic_energy_and_motion": "Te 74%, Sr 26%"}, {"frequency_cm-1": 93, "symmetry": "E", "area_percent_of_strongest": 5, "kinetic_energy_and_motion": "Te 65%, Sr 27%"}, {"frequency_cm-1": 110, "symmetry": "A", "area_percent_of_strongest": "<1", "kinetic_energy_and_motion": "Sr 66%, Te 34%"}, {"frequency_cm-1": 120, "symmetry": "E", "area_percent_of_strongest": 1, "kinetic_energy_and_motion": "Sr 53%, Te 43%"}, {"frequency_cm-1": 121, "symmetry": "B", "area_percent_of_strongest": 10, "kinetic_energy_and_motion": "Sr 92%"}, {"frequency_cm-1": 129, "symmetry": "A", "area_percent_of_strongest": 7, "kinetic_energy_and_motion": "Sr 56%, Te 44%"}, {"frequency_cm-1": 131, "symmetry": "B", "area_percent_of_strongest": 7, "kinetic_energy_and_motion": "Sr 54%, Te 46%"}, {"frequency_cm-1": 133, "symmetry": "E", "area_percent_of_strongest": 10, "kinetic_energy_and_motion": "Sr 59%, Te 41%"}, {"frequency_cm-1": 134, "symmetry": "B", "area_percent_of_strongest": "<1", "kinetic_energy_and_motion": "Sr 61%, Te 39%"}, {"frequency_cm-1": 135, "symmetry": "A", "area_percent_of_strongest": 8, "kinetic_energy_and_motion": "Sr 74%, Te 23%"}, {"frequency_cm-1": 140, "symmetry": "E", "area_percent_of_strongest": 12, "kinetic_energy_and_motion": "Sr 60%, Te 39%"}, {"frequency_cm-1": 157, "symmetry": "A", "area_percent_of_strongest": 100, "kinetic_energy_and_motion": "Ge 66%, Te 27%; stretches Ge–Te antisymmetrically"}], "optical_modes_by_where_symmetry_allows_them": {"Raman": "6B", "Raman and infrared": "7A + 7E"}, "mean_electronic_permittivity": 6.74}, "structure": {"cell": {"a": 10.361, "c": 6.616}, "sites": [["Sr", "8c", 0.0971, 0.301, 0], ["Ge", "2a", 0, 0, 0.4568], ["Te", "2a", 0, 0, 0.0395], ["Te", "8c", 0.0957, 0.2864, 0.4991]], "relaxed_in": "r²SCAN+rVV10", "starting_structure": "a calculated one from the Alexandria database"}, "ground_state": {"method": "r²SCAN+rVV10", "program": "dft", "energy_above_hull_meV_per_atom": 57, "magnetic_order": "none"}, "notes_on_the_results": {"notes": ["Its lines under 50 cm⁻¹ aren't counted among the strongest, in the shares or in the efficiencies. They lie close to the laser's own line, and their areas go nearly as the inverse square of an unsure frequency. As calculated, and in percent of the strongest line above 50 cm⁻¹, the area is 58 at 39 cm⁻¹.", "In the vibration at 157 cm⁻¹, with the largest move of an atom taken as 0.1 Å, the first-order changes of length include −0.01 to +0.15 Å for Ge–Te (2.76 to 3.14 Å long, and changing most at 2.76) and −0.02 to +0.01 Å for Sr–Te (3.28 to 3.39 Å long, and changing most at 3.28).", "For the three strongest lines above 50 cm⁻¹, the sites with at least 15% of the kinetic energy are: Ge (66%) and Te1 (26%) in the A line at 157 cm⁻¹; Sr (60%) and Te1 (28%) in the E line at 140 cm⁻¹; Sr (59%) and Te2 (40%) in the E line at 133 cm⁻¹. An element's sites are numbered in the structure's order.", "With a least direct gap of only 2.41 eV in r²SCAN+rVV10, the Raman strengths are rough, and in our test a gap of 1.2 eV gave ZnO the wrong strongest line. They grow fast as a gap narrows, so any error in the gap shows in them, and a laser of 2.33 eV that is near the real gap, or above it, gives other strengths, by resonance.", "Polar modes are given at their transverse frequencies, with only the Raman area that is scattered within about 15 cm⁻¹ of those. Their longitudinal and oblique waves scatter at other frequencies, up to 176 cm⁻¹, and are left out of the lines, the total and the shares."]}, "run_times": {"this_property": ["r²SCAN+rVV10 finite-difference Γ-point phonons with their ground state (10 atoms, 45 k-points): 50 s on 16 vCPUs (AMD EPYC).", "r²SCAN DFPT permittivity and Born charges with their ground state (10 atoms, 45 k-points, 6×6×6 k-mesh for the density and further k-points of its own for the field's response): 51 s on 16 vCPUs (AMD EPYC).", "r²SCAN DFPT Raman tensors and χ⁽²⁾ with their ground state (10 atoms, 4×4×4 k-mesh, 6×6×6 k-mesh for the density and further k-points of its own for the field's response): 3.5 min on 16 vCPUs (AMD EPYC).", "Together these used 83 vCPU-minutes."]}}